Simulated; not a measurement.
{"formula": "ZrFeGe2", "space_group": "Pbam", "property": "orbital make-up of the electronic states", "method": {"name": "r²SCAN, with Löwdin's projections of the states", "program": "our DFT code", "known_error": "In our tests on 61 crystals, our DFT code and VASP agreed within 0.05 eV on a centre and 1 point on a share nine times in ten, but another choice of orbitals often changes a share by 10 to 60% of itself, and typically moves a centre by 0.1 eV, or by 0.3 for an early metal's d and 0.7 for a metal's p."}, "notes": ["Our DFT code projects the states on free atoms' orbitals, made orthogonal by Löwdin's method, and our own script averages over energy, so counts and shares are approximate.", "A shell's centre is the mean energy of the middle 80% of its filled states, over all its element's atoms, and its marks are the means around their 10% and 90% points. Its count includes its share of the bonds, so a formally empty shell has one too.", "Energies are from the Fermi level, and states are counted down to −12 eV, or −17 for Zr 4d, Ge 4s and Ge 4p. A shell may have gaps between its marks, so its centre is a mean and needn't be a level. Weight in a distant band can pull a mark far out, and the centre too.", "Densities of states are of both spins, and are converged to about 5%, except beside narrow peaks and in dips. Those at the Fermi level are averaged over about 0.1 eV, so beside a steep edge they take in its tail.", "The rest of the states lies in shells that aren't named, such as most elements' outer s, or in no orbital, as between the atoms. Most metals' empty p shells aren't projected on, so their neighbours' counts and shares take in part of that weight.", "The remaining notes are on the crystal's structure and ground state.", "r²SCAN puts the magnetic metals Cr, Fe and Co too low in energy beside many of their compounds, so one that has been made can seem unstable, most of all where that element is among its competing phases.", "r²SCAN can give a metal moments that are too large, or that the real one lacks, and can choose the wrong order."], "structure": {"cell": {"a": 9.366, "b": 10.171, "c": 8.003}, "sites": [["Zr", "4g", 0.1692, 0.1823, 0], ["Zr", "8i", 0.1723, 0.4527, 0.2479], ["Fe", "4e", 0, 0, 0.2462], ["Fe", "8i", 0.0808, 0.7551, 0.2478], ["Ge", "4g", 0.0391, 0.6185, 0], ["Ge", "4g", 0.1302, 0.9007, 0], ["Ge", "4h", 0.0397, 0.6214, 0.5], ["Ge", "4h", 0.1232, 0.9031, 0.5], ["Ge", "8i", 0.1709, 0.1825, 0.3443]], "relaxed_in": "r²SCAN", "starting_structure": "a calculated one from the Materials Project"}, "values": {"filled_shells": {"Zr 4d": {"electrons_per_atom": 3.2, "centre_eV": -2.54, "lower_mark_eV": -7.1, "upper_mark_eV": -0.5}, "Fe 3d": {"electrons_per_atom": 6.8, "centre_eV": -2.66, "lower_mark_eV": -4.5, "upper_mark_eV": -0.7}, "Ge 4s": {"electrons_per_atom": 1.4, "centre_eV": -9.08, "lower_mark_eV": -11.6, "upper_mark_eV": -4.4}, "Ge 4p": {"electrons_per_atom": 2.9, "centre_eV": -3.61, "lower_mark_eV": -7.6, "upper_mark_eV": -1.2}}, "states_at_the_fermi_level_per_eV_per_atom": 0.46, "mean_states_per_eV_per_atom_in_ranges_from_the_fermi_level": {"−1.5 to 0 eV": 0.62, "−0.3 to 0 eV": 0.49, "0 to 0.3 eV": 0.38, "0 to 1.5 eV": 0.56}, "shares_at_the_fermi_level_percent": {"Fe 3d": 45, "Zr 4d": 27, "Ge 4p": 20, "Ge 4s": 3, "the rest": 5}, "states_at_the_fermi_level_per_eV_per_atom_of_its_element": {"Zr 4d": 0.5, "Fe 3d": 0.83, "Ge 4s": 0.031, "Ge 4p": 0.18}}, "ground_state": {"method": "r²SCAN", "program": "our DFT code", "energy_above_hull_meV_per_atom": 9, "magnetic_order": "antiferromagnetic"}, "notes_on_the_results": {"notes": ["Within 1.5 eV of the Fermi level the density of states, per eV and atom and averaged over about 0.1 eV, is highest (0.85) at +1.10 eV. Within 1.5 eV of the Fermi level it is lowest (0.35) at +0.15 eV."]}, "run_times": {"this_property": ["Our DFT code, r²SCAN single point with density of states (48 atoms, 80 k-points, 392-point k-mesh for the density of states, spin-polarised): 34 min on 16 vCPUs (AMD EPYC)."]}}